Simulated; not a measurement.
{"formula": "Cs3Sr2PaSe6", "space_group": "C2/m", "property": "electric field gradients and quadrupole couplings", "method": {"name": "r²SCAN+rVV10", "program": "dft", "known_error": "In our tests on 74 crystals, 83 quadrupole couplings of various elements lay typically 10% from the measured ones, and within 25% four times in five, though small ones can be far off."}, "notes": ["The gradients are for atoms at rest. Vzz is the tensor's principal value of largest size. A coupling is the size of eQVzz/h, for the isotope's tabulated quadrupole moment Q (Stone, IAEA, INDC(NDS)-0833, 2021). A site's number counts its element's sites in the structure's order. The gradients are calculated with harder PAW data than usual, which can change the gradients at elements other than Pa by about a tenth.", "Spin–orbit coupling is left out, which can move the gradients at and beside Pa. In our tests it moved some heavy elements' by next to nothing, and Bi's in Bi₂Se₃ by over half.", "The remaining notes are on the crystal's structure and ground state.", "Few compounds of Pa have been made, so a missing competing phase is likelier than usual.", "The gap in r²SCAN+rVV10 is typically 20 to 30% too narrow, by our tests.", "With spin–orbit coupling a gap in r²SCAN+rVV10 is usually too narrow, so it needn't be nearer the real one than the gap without."], "values": {"sites": {"Cs1": {"Vzz_1e21_V_per_m2": -13.6, "asymmetry": 0.0, "isotope": "133Cs", "quadrupole_coupling_size_MHz": 1.12, "highest_NQR_line_MHz": 0.241}, "Cs2": {"Vzz_1e21_V_per_m2": -12.1, "asymmetry": 0.08, "isotope": "133Cs", "quadrupole_coupling_size_MHz": 1.0, "highest_NQR_line_MHz": 0.215}, "Sr": {"Vzz_1e21_V_per_m2": 2.41, "asymmetry": 0.23, "isotope": "87Sr", "quadrupole_coupling_size_MHz": 17.8, "highest_NQR_line_MHz": 2.95}, "Pa": {"Vzz_1e21_V_per_m2": 3.87, "asymmetry": 0.48, "Vzz_axis": "at 59° to its shortest bond (to Se)"}, "Se1": {"Vzz_1e21_V_per_m2": 1.3, "asymmetry": 0.08}, "Se2": {"Vzz_1e21_V_per_m2": 1.2, "asymmetry": 0.53}}}, "structure": {"cell": {"a": 7.664, "b": 13.236, "c": 8.65, "beta": 107.01}, "sites": [["Cs", "2a", 0, 0, 0], ["Cs", "4g", 0, 0.3236, 0], ["Sr", "4h", 0, 0.1656, 0.5], ["Pa", "2d", 0, 0.5, 0.5], ["Se", "4i", 0.2643, 0, 0.6955], ["Se", "8j", 0.2146, 0.3487, 0.6905]], "relaxed_in": "r²SCAN+rVV10", "starting_structure": "a calculated one from the Alexandria database"}, "ground_state": {"method": "r²SCAN+rVV10", "program": "dft", "energy_above_hull_meV_per_atom": 0, "magnetic_order": "none"}, "run_times": {"this_property": ["r²SCAN+rVV10 single point with electric field gradients (12 atoms, 100 k-points, 800 eV cutoff): 25 s on 16 vCPUs (AMD EPYC)."]}}